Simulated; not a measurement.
{"formula": "YFeRhSi2", "space_group": "I-4m2", "property": "Bader charges", "method": {"name": "r²SCAN, with Bader's analysis of the density", "program": "our DFT code", "known_error": "In our tests on over 100 crystals, our DFT code's and VASP's mean charges of an element differed by 0.01 e in the median, and by about 0.3 e at most, in perchlorates, where our DFT code's match a calculation with all the electrons."}, "notes": ["A Bader charge is not an oxidation state: in a salt it's usually smaller, and in an alloy it also counts how the atoms share the space.", "Our own script averages the atoms' charges, and gives any maximum of the density on a bond between two like atoms of a non-metal or metalloid to those atoms.", "Electrons between the atoms, as in an electride, count as an atom's unless the density has a maximum there.", "The remaining notes are on the crystal's structure and ground state.", "r²SCAN puts the magnetic metals Cr, Fe and Co too low in energy beside many of their compounds, so one that has been made can seem unstable, most of all where that element is among its competing phases.", "r²SCAN can give a metal moments that are too large, or that the real one lacks, and can choose the wrong order."], "structure": {"cell": {"a": 4.016, "c": 9.769}, "sites": [["Y", "2a", 0, 0, 0], ["Fe", "2c", 0, 0.5, 0.25], ["Rh", "2d", 0, 0.5, 0.75], ["Si", "4e", 0, 0, 0.373]], "relaxed_in": "r²SCAN", "starting_structure": "a calculated one, made by putting other elements into a structure from the Materials Project or the Crystallography Open Database and relaxing it with the learned potential PET-OMat"}, "values": {"mean_charges_e": {"Y": 1.75, "Fe": -0.18, "Rh": -1.4, "Si": -0.08}, "mean_basin_volumes_Å3": {"Y": 14.6, "Fe": 13.5, "Rh": 19.8, "Si": 15.4}}, "ground_state": {"method": "r²SCAN", "program": "our DFT code", "energy_above_hull_meV_per_atom": 29, "magnetic_order": "antiferromagnetic"}, "run_times": {"this_property": ["Our DFT code, r²SCAN single point with Bader charges (10 atoms, 576 k-points, spin-polarised): 1.7 min on 16 vCPUs (AMD EPYC)."]}}